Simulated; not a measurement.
{"formula": "RbSrBiBr6", "space_group": "P-31c", "property": "refractive index and optical absorption", "method": {"name": "r²SCAN+rVV10 by independent particles, moved to HSE06's gap, without excitons, local fields, phonons or spin–orbit coupling", "program": "dft", "known_error": "In our tests on 54 crystals with direct gaps over 1.2 eV, it missed the refractive index measured below the gap by 3% on average, while Abbe numbers were about a quarter too high, and absorption near the edge was often only half the measured."}, "notes": ["If p, d or f levels of Bi form a band edge, spin–orbit coupling mixes them, which can brighten a weak or forbidden transition, though not one that parity forbids.", "The onsets share the error of HSE06's gap. In our tests on 56 compounds of Tl, Pb or Bi, HSE06 without spin–orbit coupling missed the measured gap by 0.5 eV on average, and was usually too wide.", "Coordinates of k are in the reciprocal axes of the conventional cell.", "The remaining notes are on the crystal's structure and ground state.", "Without spin–orbit coupling, the gap in r²SCAN+rVV10 of a compound of Pb, Bi or Po can be far wider than the real one, as it is in PbTe and Bi₂Te₃.", "With spin–orbit coupling a gap in r²SCAN+rVV10 is usually too narrow, so it needn't be nearer the real one than the gap without."], "caution": "Some of these results are doubtful; see the notes after them.", "structure": {"cell": {"a": 7.692, "c": 13.911}, "sites": [["Rb", "2b", 0, 0, 0], ["Sr", "2c", "1/3", "2/3", 0.25], ["Bi", "2d", "2/3", "1/3", 0.25], ["Br", "12i", 0.0167, 0.38, 0.6294]], "relaxed_in": "r²SCAN+rVV10", "starting_structure": "a calculated one from the Alexandria database"}, "values": {"refractive_index_at_long_wavelengths": 1.87, "electronic_permittivity": 3.51, "refractive_index_at_589_nm": 1.94, "refractive_index_at_589_nm_by_polarisation": {"across c": 1.94, "along c": 1.93}, "birefringence_at_long_wavelengths": 0.01, "birefringence_at_589_nm": 0.012, "abbe_number": 18, "onset_of_direct_absorption_at_1_per_μm_eV": 4.69, "onset_above_band_gap_eV": 0.01, "onset_of_direct_absorption_at_10_per_μm_eV": 4.69, "direct_absorption_at_589_nm_per_μm": 0, "efficiency_of_an_ideal_solar_cell_0.5_μm_thick_by_direct_absorption_percent": 0.0}, "ground_state": {"method": "r²SCAN+rVV10", "program": "dft", "energy_above_hull_meV_per_atom": 38, "magnetic_order": "none"}, "notes_on_the_results": {"notes": ["Every transition is moved up by 0.50 eV, which makes the least direct gap 4.69 eV, as in HSE06. That is also its band gap, to within 0.02 eV.", "The transition across r²SCAN+rVV10's least direct gap, at a point near k = (0.25, 0.25, 0.15), is weak: its Kane energy 2|p|²/m is 0.91 eV, as a mean over polarisations (1.3 across c and 0.20 along c). The first transition at that point whose mean Kane energy is 1 eV or more lies 0.06 eV higher. But absorption is strong just above that gap, so the transition across the least direct gap doesn't describe the edge.", "Up to 12 eV, the mean ε₂, smoothed by 0.1 eV, has peaks of 8.2 at 4.9 eV, 8.5 at 5.9 eV, 3.1 at 7.7 eV and 3.6 at 9.8 eV.", "Spin–orbit coupling, which is left out, narrows the least direct gap by 1.21 eV, and may move the onsets by as much."]}, "run_times": {"this_property": ["HSE06 single point with band energies (18 atoms, 12 k-points, bands at 4 k-points): 55 s on 16 vCPUs (Intel Xeon).", "r²SCAN+rVV10 single point with independent-particle optics (18 atoms, 32 k-points, 205 bands, k·p interpolation between the k-points): 2.1 min on 4 vCPUs (Intel Xeon).", "r²SCAN+rVV10 single point with independent-particle optics (18 atoms, 32 k-points, 1 k-point for the optics, 64 empty bands): 69 s on 4 vCPUs (Intel Xeon).", "Together these used 28 vCPU-minutes."]}}